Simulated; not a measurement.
{"formula": "SrAl2O4", "space_group": "P2_1", "property": "point defect", "of": {"defect": "Al vacancy", "site": ["Al", "2a", 0.2222, 0.3247, 0.7082]}, "method": {"name": "r²SCAN supercell at one k-point, searched from several starting structures in PBEsol, corrected for its size, and set against HSE06's band edges", "program": "VASP 6.6.1, with our DFT code for the band edges and the permittivity, and pydefect 0.10.1 for the correction", "known_error": "This sort of defect wasn't checked systematically, but donors' levels deeper than 0.1 eV were 0.4 eV from measured ones on average, and anion vacancies' 0.6 eV; formation energies were 0.5 eV off for Schottky and Frenkel pairs, nearly all in halides, and a like calculation of neutral oxygen vacancies was 0.8 eV off."}, "notes": ["Only the nearest neighbours are listed, so longer bonds may be left out.", "The remaining notes are on the crystal's structure and ground state.", "The gap in r²SCAN is typically 20 to 30% too narrow, by our tests."], "caution": "Some of these results are doubtful; see the notes after them.", "structure": {"cell": {"a": 5.164, "b": 8.808, "c": 8.445, "beta": 93.5}, "sites": [["Sr", "2a", 0.199, 0, 0.0303], ["Sr", "2a", 0.2516, 0.9929, 0.4898], ["Al", "2a", 0.2, 0.323, 0.32], ["Al", "2a", 0.2222, 0.3247, 0.7082], ["Al", "2a", 0.2713, 0.6547, 0.2], ["Al", "2a", 0.2883, 0.662, 0.8099], ["O", "2a", 0.0623, 0.1985, 0.8287], ["O", "2a", 0.0979, 0.8276, 0.7941], ["O", "2a", 0.1016, 0.5093, 0.7322], ["O", "2a", 0.1181, 0.275, 0.5131], ["O", "2a", 0.3439, 0.5027, 0.3282], ["O", "2a", 0.3541, 0.6064, 0.0082], ["O", "2a", 0.4083, 0.1769, 0.2687], ["O", "2a", 0.4369, 0.8218, 0.2639]], "relaxed_in": "r²SCAN", "starting_structure": "a measured one from the Crystallography Open Database"}, "values": {"stable_charges": null, "transition_levels": null, "formation_energy_with_fermi_level_at_valence_band_top_eV": null, "formation_energy_with_fermi_level_in_mid_gap_eV": null}, "ground_state": {"method": "r²SCAN", "program": "our DFT code", "energy_above_hull_meV_per_atom": 0, "magnetic_order": "none"}, "notes_on_the_results": {"notes": ["Charges from +3 to −3 were calculated, in a supercell of 56 atoms whose images lie 9.6 Å apart. There, at one mean-value k-point, away from Γ, VASP relaxed 56 defect structures with PBEsol, and then, with r²SCAN, the best at each charge that the defect held. A relaxation stops, often at its first step in the second functional, once it is predicted to gain under 4 meV more in the first or 8 meV in the second, and that gain is counted. One that runs out of steps may have up to 50 meV left. The size correction (after Kumagai and Oba) uses a static permittivity of 7.1 to 10.6 by axis. Of three sites it is on the one that is lowest at a charge of −3, by 0.47 and 0.60 eV in PBEsol. Its other charges were started only there, and on another site its levels may differ. Of the four sites that Al has, only three were calculated.", "The band edges are HSE06's, by our DFT code, 6.0 eV apart. Aligned by the mean electrostatic potential, HSE06's valence-band top lies 0.81 eV below r²SCAN's, and its conduction-band bottom 0.21 eV above r²SCAN's, whose gap is 4.92 eV with the supercell's settings. Unless it is said below, a deep level stays put while those edges move, so its depth changes by that edge's shift.", "The defect's levels aren't settled, since at a charge of +2 and −3 the whole cell rearranged. Started from the same rearrangement, the perfect supercell gains nothing that matters in PBEsol, so the rearrangement is the defect's own, and reaches too far for this cell.", "The study goes on without counting those runs of the defect, so none of the numbers below is settled. That leaves no calculated state at a charge of −3, though one there may be stable. It may lie far lower, so any formation energy below may be far too high, and any charge beyond those that were calculated is a guess. As the Fermi level rises through the gap, the defect's charge goes from +3 to +1, then 0, then −2. (+3/+1) lies 0.19 eV above the valence-band top and 5.76 eV below the conduction-band bottom. It takes more than one electron at once (negative U), and there the charge +2 lies 0.29 eV higher. (+1/0) lies 2.27 eV above the valence-band top and 3.68 eV below the conduction-band bottom. (0/−2) lies 2.58 eV above the valence-band top and 3.37 eV below the conduction-band bottom. It takes more than one electron at once, but there the charge −1 lies 0.03 eV higher, so near that a negative U isn't shown.", "At a charge of −2, with one unpaired electron and 52% of the atoms' spin on one O, one O atom nearby moves 1.3 Å away from the site, and then has 2 Al at 1.76 to 2.03 Å and 2 Sr at 2.40 to 2.49 Å, while one other O atom moves 1.0 Å away from the site. At a charge of 0, with one unpaired electron and 85% of the atoms' spin on two O, one O atom nearby moves 2.5 Å, into the empty site, and then has 1 O at 1.42 Å, while one other O atom moves 1.3 Å away from the site. At a charge of +1, one O atom nearby moves 2.4 Å, into the empty site, and then has 2 O at 1.47 Å, while one other O atom moves 1.3 Å away from the site. At a charge of +3, one O atom nearby moves 1.7 Å, into the empty site, and then has 2 O at 1.41 to 1.52 Å, while one other O atom moves 1.5 Å, and 4 atoms have between them formed 3 O–O bonds of 1.41 to 1.52 Å.", "Formation energy, not settled: 4.84 eV with the Fermi level in mid-gap (2.98 eV at the valence-band top and −1.11 eV at the conduction-band bottom), under the conditions of growth that favour the defect most, with a chemical potential, counted from the element at 0 K, of −6.87 eV for Al, in equilibrium with O₂ gas at 1000 K and 1 bar and solid Sr₃Al₄O₉ (structure by analogy). Under the conditions that favour it least, it costs 6.77 eV more. Where the energy is below zero, the defect would form until it had moved the Fermi level.", "At a charge of 0 the defect can capture an electron from the conduction-band bottom, which frees 3.34 eV. Its luminescence isn't settled, since its levels aren't, so these numbers are only for information. The atoms then rearrange, by 13.8 amu^½ Å in mass-weighted distance, and give 1.80 eV to phonons, so the emission peaks at 1.55 eV. Of that relaxation, 0.47 eV is the correction for the cell's size, mostly for the ions' polarisation beyond it. The motion and its forces are only those within the cell. An atom moves by 1.5 Å or more, so that distance is too long if a like site lies nearer. By the forces that set off that motion, the phonons' mean energy is 59 meV, and so the Huang–Rhys factor is 31. That makes the band 0.76 eV wide at half its height in the cold, and 0.85 eV at 300 K. The two states' parabolas cross 0.33 eV up, which is the classical barrier to capture without light. Any error in HSE06's gap passes into these energies. This capture is at the level (0/−1), 2.61 eV above the valence-band top and 3.34 eV below the conduction-band bottom. That isn't among the levels above, since the state at a charge of −1 misses being stable by 0.03 eV where it comes nearest. In that state, one O atom nearby moves 1.5 Å, and then has 1 O at 1.51 Å, while one other O atom moves 1.0 Å towards the site.", "At a charge of +3, +2, +1 and −1 at least one starting structure didn't settle, or rearranged the whole cell, and is left out. At a charge of −1 or above, the vacancy's holes can bond the anions around it in many ways. So further starting structures brought those anions together, or moved one towards the empty site. The most promising new structures, if any, were also relaxed in r²SCAN, and count where it finds them clearly lower. A still lower one isn't ruled out. That near the valence-band top, and at so high a charge, (+3/+1) may not lie in the gap at all, given the error of the correction for the cell's size.", "These further numbers aren't settled. States at a charge of +2 and −3 aren't counted, since the whole cell rearranged. If they are counted, then by r²SCAN's own states, at +3, +2, +1, 0, −1, −2 and −3, (+2/+1) lies 0.68 eV above the valence-band top, and (−2/−3) lies 2.93 eV above the valence-band top. The formation energy in mid-gap is then 4.79 eV, under the conditions of growth that favour the defect most."]}, "run_times": {"this_property": ["Our DFT code, r²SCAN single point (28 atoms, 24 k-points): 19 s on 4 vCPUs (AMD EPYC).", "Our DFT code, HSE06 single point with band energies (28 atoms, 16 k-points, bands at 1 k-point): 72 s on 16 vCPUs (AMD EPYC).", "Our DFT code, r²SCAN single point with band energies (28 atoms, 54 k-points, bands at 4 k-points): 8 s on 16 vCPUs (AMD EPYC).", "Our DFT code, r²SCAN DFPT Γ-point phonons, permittivity and Born charges with their ground state (28 atoms, 24 k-points, further k-points of its own for the field's response): 69 s on 16 vCPUs (AMD EPYC).", "pydefect, finite-size charge corrections, 66 runs: 2 to 4 s each on 4 vCPUs, summing to 2.6 min.", "Its runs, timed or not, include those on the perfect crystal, and any on an element, but not those behind its hull of competing phases."]}}